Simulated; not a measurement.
{"formula": "Hf2NbAu", "space_group": "P4/mmm", "property": "Mössbauer parameters", "of": {"nucleus": "197Au"}, "method": {"name": "r²SCAN", "program": "dft", "known_error": "Those of linear gold(I) were 11 to 38% too small, and those of square-planar gold(III) up to 1.9 mm/s off, most of all where the measured one is near zero."}, "notes": ["Spin–orbit coupling is left out, which can move the gradients at and beside Hf and Au. In our tests it moved some heavy elements' by next to nothing, and Bi's in Bi₂Se₃ by over half.", "The line was fitted to shifts from −1.47 to +2.45 mm/s, so one outside that range may be further off."], "values": {"sites": {"Au": {"isomer_shift_mm_per_s": null, "quadrupole_splitting_mm_per_s": -3.06, "Vzz_1e21_V_per_m2": -28.9, "asymmetry": 0, "Vzz_axis": "along c"}}}, "structure": {"cell": {"a": 3.41, "c": 6.703}, "sites": [["Hf", "2g", 0, 0, 0.2444], ["Nb", "1c", 0.5, 0.5, 0], ["Au", "1d", 0.5, 0.5, 0.5]], "relaxed_in": "r²SCAN", "starting_structure": "a calculated one from the Alexandria database"}, "ground_state": {"method": "r²SCAN", "program": "dft", "energy_above_hull_meV_per_atom": 58, "magnetic_order": "none"}, "notes_on_the_results": {"notes": ["The parameters are for atoms at rest. Velocities are for the γ ray of 77.3 keV. The splitting has the sign of eQVzz, for the ground level's tabulated quadrupole moment Q of +547 mb (Stone, IAEA, INDC(NDS)-0833, 2021).", "At Au the isomer shift comes out as +5.62 mm/s.", "By Löwdin's projections in the DFT code, Au's d orbitals hold 9.50 electrons, and dxy + dx²−y² − (dxz + dyz)/2 − dz² is +0.03, with z along the axis of Vzz. These counts move charge from anions to cations, so they compare only between sites with like neighbours, and to about 0.03 electron. A positive imbalance makes Vzz more positive, but uneven p orbitals, which aren't counted, often outweigh it.", "The isomer shift is against a source in Pt, from the density at the nucleus by a straight line that is fitted to the measured shifts of 12 sites. It misses those by nearly a fifth of their range, so the shift isn't given as a value."]}, "run_times": {"this_property": ["r²SCAN single point with electric field gradients (4 atoms, 12,672 k-points): 4.8 min on 4 vCPUs (Intel Xeon).", "r²SCAN single point with electric field gradients on a coarser k-mesh as a check (4 atoms, 5,202 k-points): 1.8 min on 4 vCPUs (Intel Xeon).", "r²SCAN single point (4 atoms, 2,700 k-points): 26 s on 4 vCPUs (AMD EPYC).", "Together these used 28 vCPU-minutes."]}}